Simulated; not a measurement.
{"formula": "Na3NbO4", "space_group": "C2/m", "property": "band gap under pressure", "method": {"name": "r²SCAN, from cells of slightly less and more volume with the shape and atoms relaxed, at 0 K", "program": "dft", "known_error": "In our tests of r²SCAN on nine mostly stiff crystals without moments, the gap's dE/d ln V was on average 1.0 eV from the measured one and its dE/dP 7 meV per GPa, though a soft crystal's error per GPa can be many times that."}, "notes": ["The remaining notes are on the crystal's structure and ground state.", "In a wide-gap oxide of Ti, V, Nb, Ta, Mo or W, the gap in r²SCAN is typically 0 to 15% below the measured edge of absorption, by our tests."], "structure": {"cell": {"a": 11.077, "b": 12.959, "c": 5.717, "beta": 109.3}, "sites": [["Na", "2a", 0, 0, 0], ["Na", "2b", 0, 0.5, 0], ["Na", "4f", 0.25, 0.25, 0.5], ["Na", "4g", 0, 0.2408, 0], ["Na", "4h", 0, 0.124, 0.5], ["Na", "8j", 0.2456, 0.3734, 0.0203], ["Nb", "4h", 0, 0.3662, 0.5], ["Nb", "4i", 0.2388, 0, 0.47], ["O", "4i", 0.1546, 0, 0.7074], ["O", "4i", 0.3872, 0, 0.3016], ["O", "8j", 0.1042, 0.271, 0.7258], ["O", "8j", 0.1202, 0.3881, 0.3092], ["O", "8j", 0.1455, 0.1082, 0.2682]], "relaxed_in": "r²SCAN", "starting_structure": "a measured one from the Crystallography Open Database"}, "values": {"gap_slope_with_pressure_meV_per_GPa": 24.0, "gap_slope_with_log_volume_eV": -1.79, "least_direct_gap_slope_with_log_volume_eV": -1.81, "hydrostatic_bulk_modulus_GPa": 74.8}, "ground_state": {"method": "r²SCAN", "program": "dft", "energy_above_hull_meV_per_atom": 0, "band_gap_eV": 4.5, "magnetic_order": "none"}, "notes_on_the_results": {"notes": ["With 2% less and more volume (steps of 0.02 in ln V), and the shape and atoms relaxed, the pressure changes by +1.58 and −1.41 GPa, which is a bulk modulus of 74.8 GPa. Each 1% of volume changes a by 0.30%, b by 0.34% and c by 0.38%, and the angles too.", "The r²SCAN gap changes by +36 meV when squeezed and by −35 meV when stretched, so dE/d ln V is −1.79 eV and dE/dP is 24.0 meV per GPa.", "The least direct gap changes by +36 meV when squeezed and by −36 meV when stretched, so its dE/d ln V is −1.81 eV and its dE/dP is 24.2 meV per GPa."]}, "run_times": {"this_property": ["r²SCAN relaxation in a fixed cell, 7 runs (32 atoms, 112 k-points): from 19 s (1 step) to 66 s (6 steps) on 16 vCPUs (AMD EPYC), summing to 4.3 min.", "r²SCAN single point with band energies, 3 runs (32 atoms, bands at 51 k-points): from 12 s to 14 s (both of those: 32 k-points) on 16 vCPUs (AMD EPYC), summing to 38 s.", "Together these used 79 vCPU-minutes."]}}